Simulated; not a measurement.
{"formula": "AgGaGeSe4", "space_group": "I-4", "property": "surface energy and band edges", "of": {"face": "(0 0 1)", "terminations": ["half a plane of Ge, with 2 Se at 1.14 Å beneath it as cut", "half a plane of Ge, with 2 Se at 1.14 Å beneath it as cut"]}, "method": {"name": "r²SCAN+rVV10 on a slab, with HSE06 for the band edges that are marked so", "program": "dft", "known_error": "In our tests on ten faces, ionisation energies were on average 0.4 eV off in HSE06 and 0.8 in r²SCAN, and up to 1.1 and 1.7 too low (MgO), and seven faces' affinities 0.3 and 0.4 eV off on average, and up to 0.9 and 1.2; the surface energy is untested."}, "notes": ["The band edges are the crystal's own, and leave out the face's states in the gap, which either side may hold.", "The cut leaves half of one plane on each side, and a face that ends in a whole plane can have very different values.", "The cut breaks 5.8 Ge–Se (2.38 Å) bonds per nm², for the two new faces together.", "The slab's two sides end in the same planes, but their atoms may lie differently, so its energy and stress are their means, and any pair of numbers has one for each.", "The slab is bare and stoichiometric. A learned potential (PET-OMat) chose its cut and starting positions, from which r²SCAN+rVV10 relaxed it, with its middle held. A reconstruction may have been missed.", "The remaining notes are on the crystal's structure and ground state.", "r²SCAN+rVV10 puts Cu's and Ag's filled d levels too high, so such a compound's gap is typically 0.6 to 1.1 eV too narrow, and can close."], "caution": "Some of these results are doubtful; see the notes after them.", "structure": {"cell": {"a": 5.887, "c": 10.25}, "sites": [["Ag", "2a", 0, 0, 0], ["Ga", "2b", 0, 0, 0.5], ["Ge", "2c", 0, 0.5, 0.25], ["Se", "8g", 0.2343, 0.2349, 0.3615]], "relaxed_in": "r²SCAN+rVV10", "starting_structure": "a calculated one from the Alexandria database", "slab": {"atoms": 56, "thickness_A": 20.5, "surface_cell": {"a": 5.89, "b": 11.77, "gamma": 90.0}}}, "values": {"mean_surface_energy_J_per_m2": 0.62, "ionisation_energy_eV": [5.86, 5.84], "electron_affinity_eV": [4.21, 4.2], "ionisation_energy_hse06_eV": [6.19, 6.19], "electron_affinity_hse06_eV": [3.91, 3.9], "filled_surface_states_above_valence_top_eV": 0.15, "empty_surface_states_below_conduction_bottom_eV": 0.35, "mean_tensile_surface_stress_averaged_over_directions_N_per_m": 0.9, "outer_atoms_move_out_from_slab_middle_A": [{"Ge": -0.45}, {"Ge": -0.49}]}, "ground_state": {"method": "r²SCAN+rVV10", "program": "dft", "energy_above_hull_meV_per_atom": 8, "magnetic_order": "none"}, "notes_on_the_results": {"notes": ["Relaxing forms new Se–Se bonds of 2.41 Å.", "It moves Ge atoms by up to 1.3 Å, so the values are of a face that has rearranged, and may no longer end as it was cut.", "Another cut of this face gives 0.64 J/m², as the mean of its two sides.", "The remaining notes are on the crystal's structure and ground state.", "The crystal lies 8 meV per atom above another structure of this formula, one from our own calculations in space group I-4 too but with its atoms arranged differently."]}, "run_times": {"this_property": ["The learned potential PET-OMat, first guess at the structure, which DFT may not use (7 atoms): 8 s on 4 vCPUs (AMD EPYC).", "The learned potential PET-OMat, screening and relaxations of candidate slabs, 4 runs (at most 128 atoms): from 49 s (1 face) to 4.3 min (13 faces) on 16 vCPUs, summing to 7.6 min.", "r²SCAN+rVV10 relaxation in a fixed cell, 10 runs (cell with vacuum): from 19 s (21 atoms, 9 k-points, 6 steps) to 4.6 min (84 atoms, 8 k-points, 8 steps) on 16 vCPUs, summing to 12 min.", "r²SCAN+rVV10 single point, 32 runs: from 11 s (14 atoms, 48 k-points) to 8.0 min (84 atoms, 45 k-points, cell with vacuum) on 16 vCPUs (AMD EPYC), summing to 37 min.", "r²SCAN+rVV10 single point, 7 runs: from 12 s (7 atoms, 96 k-points) to 35 s (28 atoms, 6 k-points, cell with vacuum) on 4 vCPUs (AMD EPYC), summing to 2.2 min.", "r²SCAN+rVV10 single point with band energies, 5 runs (cell with vacuum): from 47 s (28 atoms, 16 k-points, bands at 38 k-points) to 4.3 min (84 atoms, 15 k-points, bands at 17 k-points) on 16 vCPUs (AMD EPYC), summing to 9.8 min.", "r²SCAN+rVV10 single point with band energies (7 atoms, 4×4×4 k-mesh, bands at 1 k-point): 7 s on 4 vCPUs (AMD EPYC).", "HSE06 single point with band energies (7 atoms, 4×4×4 k-mesh, bands at 2 k-points): 32 s on 16 vCPUs (AMD EPYC).", "HSE06 single point, 5 runs (cell with vacuum): from 42 s (28 atoms, 4 k-points) to 11 min (56 atoms, 6 k-points) on 16 vCPUs (AMD EPYC), summing to 18 min.", "Together these used 23 vCPU-hours.", "These runs were for 7 cuts of its faces together."]}}